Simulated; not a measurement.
{"material": "Na(110) on TaSi₂(0001) (C40 structure)", "family": "metal films on silicides and a germanide", "design": {"metal": "Na(110)", "substrate": "TaSi2(0001)"}, "interface": "Na(110) on TaSi₂(0001) (C40 structure)", "metal_structure": "bcc", "model": "A clean film on a clean face, at 0 K. It is strained to a common cell with at least six of its atoms to a layer, and never to a smaller one or a multiple of that, even where the two lattices match, so it usually meets the face at many different sites. The work of adhesion is the work to part them, or twice the metal's surface energy if that is less. The contact angle follows from it by the Young–Dupré equation.", "method": "r²SCAN+rVV10 with PAW at 450 eV, in the DFT code. The learned potential PET-MAD searched for the face's reconstruction and the film's placing, and DFT relaxed the lowest that it found, with the ceramic's lower half held and the film's outer layers rigid. There is no dipole correction. Each material's crystal and surface energy, and an insulator's band edges, were calculated once beforehand, and aren't among this design's timed runs.", "check_against_measurements": {"summary": "No measurement of wetting was found for these crystals, so the values are unchecked. On insulating oxides and halides, the same method's changes were 0.73 J/m² off, against 0.84 for predicting none.", "properties": {}}, "work_of_adhesion_J_per_m2": 0.53, "work_to_part_J_per_m2": 1.09, "work_to_part_before_sides_relax_J_per_m2": 1.13, "work_to_part_by_PET_MAD_J_per_m2": 1.06, "given_back_as_sides_relax_J_per_m2": {"film": 0.03, "ceramic": 0.02}, "contact_angle_degrees": 0, "metal_surface_energy_J_per_m2": 0.26, "ceramic_surface_energy_mean_of_both_faces_J_per_m2": 2.76, "first_layer_above_highest_ceramic_atom_angstrom": 2.58, "first_layer_to_nearest_ceramic_atom": {"Na–Ta": {"least_angstrom": 3.22, "mean_angstrom": 3.42, "film_atoms": 8, "film_atoms_near_the_least": 6, "near_means_within_angstrom": 0.35}, "Na–Si": {"least_angstrom": 2.88, "mean_angstrom": 2.95, "film_atoms": 8, "film_atoms_near_the_least": 8, "near_means_within_angstrom": 0.35}}, "in_the_top_angstrom_of_a_cell_of_the_bare_face": "2 Si and 1 Ta", "area_angstrom2": 98.4, "film_principal_strains": [0.0009, -0.0193], "angle_as_laid_between_film_shortest_in_plane_bond_and_face_shortest_repeat_degrees": 25.3, "k_mesh": [3, 2, 1], "crystals": ["TaSi₂ is indexed in P6422, with a = 4.767 Å, c = 6.556 Å, as DFT relaxed it. It started from the Crystallography Open Database's entry 1532207, which PET-MAD relaxed first."], "structure_relaxed_by_PET_MAD": {"cell_angstrom": [[0.0, 8.256, 0.0], [-11.916, 4.128, 0.0], [0.0, 0.0, 33.847]], "elements": ["Ta", "Ta", "Ta", "Ta", "Ta", "Si", "Si", "Si", "Si", "Si", "Si", "Si", "Si", "Si", "Si", "Ta", "Ta", "Ta", "Ta", "Ta", "Si", "Si", "Si", "Si", "Si", "Si", "Si", "Si", "Si", "Si", "Ta", "Ta", "Ta", "Ta", "Ta", "Si", "Si", "Si", "Si", "Si", "Si", "Si", "Si", "Si", "Si", "Ta", "Ta", "Ta", "Ta", "Ta", "Si", "Si", "Si", "Si", "Si", "Si", "Si", "Si", "Si", "Si", "Ta", "Ta", "Ta", "Ta", "Ta", "Si", "Si", "Si", "Si", "Si", "Si", "Si", "Si", "Si", "Si", "Ta", "Ta", "Ta", "Ta", "Ta", "Si", "Si", "Si", "Si", "Si", "Si", "Si", "Si", "Si", "Si", "Na", "Na", "Na", "Na", "Na", "Na", "Na", "Na", "Na", "Na", "Na", "Na", "Na", "Na", "Na", "Na", "Na", "Na", "Na", "Na", "Na", "Na", "Na", "Na", "Na", "Na", "Na", "Na", "Na", "Na", "Na", "Na"], "positions_angstrom": [[-4.765, 4.129, 5.676], [-7.148, 8.257, 5.676], [-9.532, 4.129, 5.676], [-11.915, 8.257, 5.676], [-2.382, 8.257, 5.676], [-7.128, 5.54, 5.501], [-9.512, 9.668, 5.501], [-11.895, 5.54, 5.501], [-2.362, 5.54, 5.501], [-4.745, 9.668, 5.501], [-4.785, 6.844, 5.5], [-7.168, 2.716, 5.5], [-9.552, 6.844, 5.5], [-0.019, 6.844, 5.5], [-2.402, 2.716, 5.5], [-8.341, 6.192, 7.782], [-10.724, 10.32, 7.782], [-1.191, 2.064, 7.782], [-3.574, 6.192, 7.782], [-5.958, 2.064, 7.782], [-5.889, 7.611, 7.76], [-8.272, 3.483, 7.76], [-10.656, 7.611, 7.76], [-1.122, 7.611, 7.76], [-3.506, 3.483, 7.76], [-6.026, 4.773, 7.76], [-8.41, 8.901, 7.76], [-10.793, 4.773, 7.76], [-1.26, 4.773, 7.76], [-3.643, 8.901, 7.76], [-5.958, 6.192, 9.962], [-8.342, 10.32, 9.962], [-10.725, 6.192, 9.962], [-1.192, 6.192, 9.962], [-3.575, 2.064, 9.962], [-3.518, 4.783, 9.962], [-5.901, 8.911, 9.962], [-8.284, 4.783, 9.962], [-10.668, 8.911, 9.962], [-1.134, 0.655, 9.962], [-8.399, 7.601, 9.962], [-10.782, 11.729, 9.962], [-1.249, 3.473, 9.962], [-3.632, 7.601, 9.962], [-6.015, 3.473, 9.962], [-4.77, 4.128, 12.16], [-7.15, 8.253, 12.156], [-9.534, 4.124, 12.158], [-0.004, 4.128, 12.148], [-2.388, 8.256, 12.159], [-7.141, 5.44, 12.156], [-9.527, 9.569, 12.141], [0.008, 1.314, 12.149], [-2.388, 5.447, 12.148], [-4.762, 9.571, 12.162], [-4.772, 6.94, 12.156], [-7.154, 2.811, 12.16], [-9.53, 6.934, 12.144], [-0.014, 6.944, 12.148], [-2.391, 2.813, 12.149], [-8.344, 6.183, 14.328], [-10.723, 10.326, 14.3], [-1.194, 2.057, 14.315], [-3.576, 6.196, 14.337], [-5.959, 2.065, 14.341], [-5.901, 7.594, 14.341], [-8.283, 3.474, 14.355], [-10.668, 7.585, 14.302], [-1.134, 7.601, 14.349], [-3.517, 3.46, 14.332], [-6.018, 4.78, 14.355], [-8.4, 8.931, 14.322], [-10.786, 4.782, 14.344], [-1.249, 4.803, 14.315], [-3.634, 8.908, 14.358], [-5.969, 6.19, 16.465], [-8.353, 10.314, 16.461], [-10.725, 6.21, 16.434], [-1.189, 6.181, 16.453], [-3.555, 2.062, 16.463], [-3.557, 4.761, 16.522], [-6.0, 8.899, 16.552], [-8.373, 4.816, 16.63], [-10.741, 8.898, 16.466], [-1.172, 0.691, 16.604], [-8.353, 7.624, 16.5], [-10.723, 11.684, 16.581], [-1.152, 3.494, 16.488], [-3.567, 7.572, 16.632], [-5.911, 3.456, 16.607], [-4.928, 9.186, 19.24], [-7.346, 11.673, 19.253], [-10.505, 13.003, 19.253], [-13.479, 15.388, 19.248], [-4.366, 13.459, 19.239], [-7.802, 15.437, 19.253], [-10.641, 9.442, 19.234], [-13.777, 11.766, 19.264], [-4.656, 7.261, 22.362], [-7.639, 9.367, 22.297], [-10.585, 11.384, 22.429], [-13.568, 13.47, 22.429], [-4.592, 11.378, 22.322], [-7.591, 13.47, 22.406], [-10.593, 15.472, 22.254], [-13.542, 17.63, 22.273], [-4.636, 9.341, 25.37], [-7.616, 11.405, 25.37], [-10.595, 13.469, 25.37], [-13.574, 15.533, 25.37], [-4.636, 13.469, 25.37], [-7.616, 15.533, 25.37], [-10.595, 9.341, 25.37], [-13.574, 11.405, 25.37], [-4.636, 7.277, 28.346], [-7.616, 9.341, 28.346], [-10.595, 11.405, 28.346], [-13.574, 13.469, 28.346], [-4.636, 11.405, 28.346], [-7.616, 13.469, 28.346], [-10.595, 15.533, 28.346], [-13.574, 17.597, 28.346]]}, "structure_relaxed_by_DFT": {"cell_angstrom": [[0.0, 8.256, 0.0], [-11.916, 4.128, 0.0], [0.0, 0.0, 33.847]], "elements": ["Ta", "Ta", "Ta", "Ta", "Ta", "Si", "Si", "Si", "Si", "Si", "Si", "Si", "Si", "Si", "Si", "Ta", "Ta", "Ta", "Ta", "Ta", "Si", "Si", "Si", "Si", "Si", "Si", "Si", "Si", "Si", "Si", "Ta", "Ta", "Ta", "Ta", "Ta", "Si", "Si", "Si", "Si", "Si", "Si", "Si", "Si", "Si", "Si", "Ta", "Ta", "Ta", "Ta", "Ta", "Si", "Si", "Si", "Si", "Si", "Si", "Si", "Si", "Si", "Si", "Ta", "Ta", "Ta", "Ta", "Ta", "Si", "Si", "Si", "Si", "Si", "Si", "Si", "Si", "Si", "Si", "Ta", "Ta", "Ta", "Ta", "Ta", "Si", "Si", "Si", "Si", "Si", "Si", "Si", "Si", "Si", "Si", "Na", "Na", "Na", "Na", "Na", "Na", "Na", "Na", "Na", "Na", "Na", "Na", "Na", "Na", "Na", "Na", "Na", "Na", "Na", "Na", "Na", "Na", "Na", "Na", "Na", "Na", "Na", "Na", "Na", "Na", "Na", "Na"], "positions_angstrom": [[-4.765, 4.129, 5.676], [-7.148, 8.257, 5.676], [-9.532, 4.129, 5.676], [-11.915, 8.257, 5.676], [-2.382, 8.257, 5.676], [-7.128, 5.54, 5.501], [-9.512, 9.668, 5.501], [-11.895, 5.54, 5.501], [-2.362, 5.54, 5.501], [-4.745, 9.668, 5.501], [-4.785, 6.844, 5.5], [-7.168, 2.716, 5.5], [-9.552, 6.844, 5.5], [-0.019, 6.844, 5.5], [-2.402, 2.716, 5.5], [-8.341, 6.192, 7.782], [-10.724, 10.32, 7.782], [-1.191, 2.064, 7.782], [-3.574, 6.192, 7.782], [-5.958, 2.064, 7.782], [-5.889, 7.611, 7.76], [-8.272, 3.483, 7.76], [-10.656, 7.611, 7.76], [-1.122, 7.611, 7.76], [-3.506, 3.483, 7.76], [-6.026, 4.773, 7.76], [-8.41, 8.901, 7.76], [-10.793, 4.773, 7.76], [-1.26, 4.773, 7.76], [-3.643, 8.901, 7.76], [-5.958, 6.192, 9.962], [-8.342, 10.32, 9.962], [-10.725, 6.192, 9.962], [-1.192, 6.192, 9.962], [-3.575, 2.064, 9.962], [-3.518, 4.783, 9.962], [-5.901, 8.911, 9.962], [-8.284, 4.783, 9.962], [-10.668, 8.911, 9.962], [-1.134, 0.655, 9.962], [-8.399, 7.601, 9.962], [-10.782, 11.729, 9.962], [-1.249, 3.473, 9.962], [-3.632, 7.601, 9.962], [-6.015, 3.473, 9.962], [-4.769, 4.129, 12.158], [-7.146, 8.252, 12.153], [-9.53, 4.124, 12.152], [-0.002, 4.13, 12.138], [-2.385, 8.258, 12.154], [-7.136, 5.446, 12.167], [-9.52, 9.571, 12.151], [0.015, 1.316, 12.156], [-2.383, 5.454, 12.159], [-4.753, 9.575, 12.174], [-4.776, 6.933, 12.166], [-7.161, 2.806, 12.173], [-9.535, 6.931, 12.152], [-0.02, 6.943, 12.157], [-2.397, 2.812, 12.16], [-8.348, 6.181, 14.341], [-10.725, 10.325, 14.31], [-1.188, 2.057, 14.324], [-3.575, 6.198, 14.354], [-5.955, 2.065, 14.355], [-5.883, 7.608, 14.365], [-8.271, 3.488, 14.385], [-10.655, 7.602, 14.305], [-1.121, 7.617, 14.372], [-3.503, 3.477, 14.353], [-6.039, 4.763, 14.38], [-8.412, 8.914, 14.338], [-10.8, 4.759, 14.356], [-1.26, 4.788, 14.323], [-3.64, 8.891, 14.383], [-5.982, 6.19, 16.47], [-8.363, 10.308, 16.464], [-10.743, 6.222, 16.41], [-1.169, 6.172, 16.447], [-3.532, 2.064, 16.462], [-3.595, 4.769, 16.57], [-6.018, 8.9, 16.599], [-8.443, 4.859, 16.729], [-10.756, 8.868, 16.49], [-1.144, 0.718, 16.679], [-8.341, 7.627, 16.53], [-10.722, 11.673, 16.625], [-1.148, 3.514, 16.502], [-3.542, 7.55, 16.72], [-5.878, 3.436, 16.678], [-4.905, 9.182, 19.301], [-7.359, 11.699, 19.301], [-10.529, 13.099, 19.311], [-13.464, 15.346, 19.306], [-4.405, 13.459, 19.327], [-7.785, 15.404, 19.32], [-10.628, 9.541, 19.303], [-13.782, 11.724, 19.323], [-4.676, 7.262, 22.373], [-7.66, 9.385, 22.275], [-10.583, 11.424, 22.443], [-13.583, 13.446, 22.432], [-4.575, 11.364, 22.323], [-7.575, 13.457, 22.413], [-10.597, 15.472, 22.263], [-13.531, 17.64, 22.266], [-4.636, 9.336, 25.342], [-7.615, 11.4, 25.342], [-10.594, 13.464, 25.342], [-13.573, 15.528, 25.342], [-4.636, 13.464, 25.342], [-7.615, 15.528, 25.342], [-10.594, 9.336, 25.342], [-13.573, 11.4, 25.342], [-4.636, 7.272, 28.318], [-7.615, 9.336, 28.318], [-10.594, 11.4, 28.318], [-13.573, 13.464, 28.318], [-4.636, 11.4, 28.318], [-7.615, 13.464, 28.318], [-10.594, 15.528, 28.318], [-13.573, 17.592, 28.318]]}, "work_of_adhesion_is_capped": "The calculated work to part is larger than the metal's own work of cohesion, so the work of adhesion is the latter. The work to part is the interface's, and a margin of under about 0.1 J/m² doesn't settle which would break first.", "run_times": ["search of a film's placings with PET-MAD (122 atoms): 73 s on 16 vCPUs (AMD EPYC).", "r²SCAN+rVV10 relaxation of a slab, 5 runs (32 to 122 atoms): 26 to 193 s each on 16 vCPUs (AMD EPYC, Intel Xeon)."]}